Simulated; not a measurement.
{"formula": "Mg3TeSe2", "space_group": "Cc", "property": "point defect", "of": {"defect": "F on Te's site"}, "method": {"name": "DD-RSH-CAM supercell at one k-point, with the atoms held where r²SCAN+rVV10 left them after a search in PBEsol, and corrected for its size", "program": "VASP 6.6.1, with our DFT code for the band gap and the permittivities, and pydefect 0.10.1 for the correction", "known_error": "Seventeen donors' levels were 0.19 eV from measured ones on average, but the six deeper than 0.1 eV were 0.4 off and the worst 1.7."}, "notes": ["Charges from +1 to −1 were calculated, in a supercell of 48 atoms whose images lie 11.4 Å apart. There, at one mean-value k-point, away from Γ, VASP relaxed twelve defect structures with PBEsol, and then, with r²SCAN+rVV10, the best at each charge that the defect held. A relaxation stops, often at its first step in the second functional, once it is predicted to gain under 4 meV more in the first or 8 meV in the second, and that gain is counted. One that runs out of steps may have up to 50 meV left. The size correction (after Kumagai and Oba) uses a static permittivity of 6.9 to 7.0 by axis.", "Only the nearest neighbours are listed, so longer bonds may be left out.", "The remaining notes are on the crystal's structure and ground state.", "The gap in r²SCAN+rVV10 is typically 20 to 30% too narrow, by our tests.", "With spin–orbit coupling a gap in r²SCAN+rVV10 is usually too narrow, so it needn't be nearer the real one than the gap without."], "caution": "Some of these results are doubtful; see the notes after them.", "values": {"host_band_gap_eV": 4.04, "stable_charges": [1, 0, -1], "transition_levels": [{"charges": "+1/0", "above_valence_band_eV": 3.11, "below_conduction_band_eV": 0.93}, {"charges": "0/-1", "above_valence_band_eV": 3.15, "below_conduction_band_eV": 0.89}]}, "structure": {"cell": {"a": 7.461, "b": 12.939, "c": 7.452, "beta": 109.3}, "sites": [["Mg", "4a", 0, 0.0824, 0], ["Mg", "4a", 0.0262, 0.239, 0.5018], ["Mg", "4a", 0.031, 0.4057, 0.0222], ["Te", "4a", 0.3934, 0.086, 0.1308], ["Se", "4a", 0.3928, 0.2544, 0.6339], ["Se", "4a", 0.3947, 0.4175, 0.1332]], "relaxed_in": "r²SCAN+rVV10", "starting_structure": "a calculated one from the Alexandria database"}, "ground_state": {"method": "r²SCAN+rVV10", "program": "our DFT code", "energy_above_hull_meV_per_atom": 27, "magnetic_order": "none"}, "notes_on_the_results": {"notes": ["VASP then ran DD-RSH-CAM on three of the defect's structures and on the perfect cell, with the atoms held. Those are the states that were stable in r²SCAN or might become so, and the hybrid hasn't tested any other charge. The valence-band top is the perfect cell's highest level, moved by r²SCAN's step from its k-point to the true top, and the gap of 4.0 eV is DD-RSH-CAM's by our DFT code. These values leave out spin–orbit coupling, which narrows the ground state's gap by 0.13 eV. DD-RSH-CAM's share of exact exchange falls from 100% at short range to 22% at long range, which is the inverse of the crystal's electronic permittivity, and is half way between at 0.4 Å.", "As the Fermi level rises through the gap, the defect's charge goes from +1 to 0, then −1. (+1/0) lies 3.11 eV above the valence-band top and 0.93 eV below the conduction-band bottom. (0/−1) lies 3.15 eV above the valence-band top and 0.89 eV below the conduction-band bottom.", "Counting from the valence-band top, the study from r²SCAN+rVV10's energies, in HSE06's gap of 3.2 eV, has (+1/0) at 2.44 eV; (0/−1) at 2.69 eV. That puts (+1/0) 0.80 eV and (0/−1) 0.56 eV below HSE06's conduction-band bottom.", "At a charge of +1, it has 2 Mg at 1.94 Å, where Te had 4 Mg at 2.77 Å (of which 2 Mg are now 3.94 to 4.19 Å away), and lies 1.0 Å off the site. At a charge of 0, with one unpaired electron and 49% of the atoms' spin on two Mg and one Se, it has 2 Mg at 1.93 Å, where Te had 4 Mg at 2.77 Å (of which 2 Mg are now 3.33 to 3.60 Å away), and lies 1.2 Å off the site. At a charge of −1, it has 2 Mg at 1.90 Å, where Te had 4 Mg at 2.77 Å (of which 2 Mg are now 3.41 to 3.62 Å away), and lies 1.6 Å off the site, and 2 Mg atoms have moved 0.6 to 0.7 Å towards the defect's site.", "The charge 0 is stable by only 0.02 eV, which is within this method's error, so it may not be stable at all."]}, "run_times": {"this_property": ["Our DFT code, r²SCAN DFPT permittivity and Born charges with their ground state (12 atoms, 60 k-points, further k-points of its own for the field's response): 62 s on 16 vCPUs (AMD EPYC).", "Our DFT code, RPA@r²SCAN dielectric matrix at one q-point with its ground state (12 atoms, 3 k-points, 1,416 empty bands, 150 eV screening cutoff): 58 s on 16 vCPUs (AMD EPYC).", "Our DFT code, DD-RSH-CAM single point (12 atoms, 3×3×3 k-mesh): 70 s on 16 vCPUs (AMD EPYC).", "Our DFT code, DD-RSH-CAM's screened stand-in single point with band energies (12 atoms, 3×3×3 k-mesh, bands at 2 k-points): 2.0 min on 16 vCPUs (AMD EPYC).", "Our DFT code, r²SCAN single point, 2 runs (12 atoms): 14 s (3×3×3 k-mesh) and 37 s (5×5×5 k-mesh) on 4 vCPUs (AMD EPYC).", "Our DFT code, r²SCAN single point with band energies (12 atoms, 3×3×3 k-mesh, bands at 77 k-points): 17 s on 16 vCPUs (AMD EPYC).", "Our DFT code, r²SCAN single point with band energies, 2 runs (12 atoms): 19 s (3×3×3 k-mesh, bands at 10 k-points) and 27 s (4×4×4 k-mesh, bands at 4 k-points) on 4 vCPUs (AMD EPYC).", "Our DFT code, HSE06 single point with band energies (12 atoms, 3×3×3 k-mesh, bands at 2 k-points): 2.1 min on 16 vCPUs (AMD EPYC).", "Our DFT code, r²SCAN DFPT Γ-point phonons, permittivity and Born charges with their ground state (12 atoms, 3×3×3 k-mesh, further k-points of its own for the field's response): 74 s on 16 vCPUs (AMD EPYC).", "pydefect, finite-size charge corrections, 13 runs: 2 to 3 s each on 4 vCPUs (AMD EPYC), summing to 33 s.", "Its runs, timed or not, include those on the perfect crystal, and the semilocal search for the defect's structures."]}}